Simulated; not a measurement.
{"formula": "Y6Ir2In", "space_group": "Immm", "property": "Bader charges", "method": {"name": "r²SCAN, with Bader's analysis of the density", "program": "our DFT code", "known_error": "In our tests on over 100 crystals, our DFT code's and VASP's mean charges of an element differed by 0.01 e in the median, and by about 0.3 e at most, in perchlorates, where our DFT code's match a calculation with all the electrons."}, "notes": ["Sites are numbered by element in the order of the structure's list, and are given only where an element's atoms differ by 0.05 e or more.", "A Bader charge is not an oxidation state: in a salt it's usually smaller, and in an alloy it also counts how the atoms share the space.", "Our own script averages the atoms' charges, and gives any maximum of the density on a bond between two like atoms of a non-metal or metalloid to those atoms.", "Electrons between the atoms, as in an electride, count as an atom's unless the density has a maximum there.", "The values leave out spin–orbit coupling."], "structure": {"cell": {"a": 9.466, "b": 9.687, "c": 10.352}, "sites": [["Y", "8l", 0, 0.2959, 0.2382], ["Y", "8m", 0.1891, 0, 0.17], ["Y", "8n", 0.285, 0.3179, 0], ["Ir", "4g", 0, 0.1677, 0], ["Ir", "4i", 0, 0, 0.3727], ["In", "2b", 0, 0.5, 0.5], ["In", "2d", 0.5, 0, 0.5]], "relaxed_in": "r²SCAN", "starting_structure": "a calculated one from the Alexandria database"}, "values": {"mean_charges_e": {"Y": 1.24, "Ir": -2.6, "In": -2.23}, "charges_of_unlike_sites_e": {"Y1": 0.95, "Y2": 1.37, "Y3": 1.4, "In1": -2.58, "In2": -1.88}, "mean_basin_volumes_Å3": {"Y": 20.8, "Ir": 34.0, "In": 44.3}}, "ground_state": {"method": "r²SCAN", "program": "our DFT code", "energy_above_hull_meV_per_atom": 19, "magnetic_order": "none"}, "run_times": {"this_property": ["Our DFT code, r²SCAN single point with Bader charges (18 atoms, 192 k-points): 27 s on 16 vCPUs (AMD EPYC)."]}}